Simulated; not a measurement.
{"formula": "Mg2Rh5B2Sb", "space_group": "P4/mbm", "property": "orbital make-up of the electronic states", "method": {"name": "r²SCAN, with Löwdin's projections of the states", "program": "our DFT code", "known_error": "In our tests on 61 crystals, our DFT code and VASP agreed within 0.05 eV on a centre and 1 point on a share nine times in ten, but another choice of orbitals often changes a share by 10 to 60% of itself, and typically moves a centre by 0.1 eV, or by 0.3 for an early metal's d and 0.7 for a metal's p."}, "notes": ["Our DFT code projects the states on free atoms' orbitals, made orthogonal by Löwdin's method, and our own script averages over energy, so counts and shares are approximate.", "A shell's centre is the mean energy of the middle 80% of its filled states, over all its element's atoms, and its marks are the means around their 10% and 90% points. Its count includes its share of the bonds, so a formally empty shell has one too.", "Energies are from the Fermi level, and states are counted down to −12 eV, or −17 for B 2p, Sb 5s and Sb 5p. A shell may have gaps between its marks, so its centre is a mean and needn't be a level. Weight in a distant band can pull a mark far out, and the centre too.", "Densities of states are of both spins, and are converged to about 5%, except beside narrow peaks and in dips. Those at the Fermi level are averaged over about 0.1 eV, so beside a steep edge they take in its tail.", "The rest of the states lies in shells that aren't named, such as most elements' outer s, or in no orbital, as between the atoms. Most metals' empty p shells aren't projected on, so their neighbours' counts and shares take in part of that weight.", "These states are calculated without spin–orbit coupling, which would split Sb 5p."], "values": {"filled_shells": {"Rh 4d": {"electrons_per_atom": 8.4, "centre_eV": -3.23, "lower_mark_eV": -5.9, "upper_mark_eV": -1.4}, "B 2p": {"electrons_per_atom": 2.5, "centre_eV": -4.81, "lower_mark_eV": -6.7, "upper_mark_eV": -1.6}, "Sb 5s": {"electrons_per_atom": 1.5, "centre_eV": -11.26, "lower_mark_eV": -13.0, "upper_mark_eV": -6.0}, "Sb 5p": {"electrons_per_atom": 3.3, "centre_eV": -5.19, "lower_mark_eV": -8.1, "upper_mark_eV": -1.7}}, "states_at_the_fermi_level_per_eV_per_atom": 0.36, "mean_states_per_eV_per_atom_in_ranges_from_the_fermi_level": {"−1.5 to 0 eV": 0.37, "−0.3 to 0 eV": 0.29, "0 to 0.3 eV": 0.49, "0 to 1.5 eV": 0.4}, "shares_at_the_fermi_level_percent": {"Rh 4d": 70, "B 2p": 9, "Sb 5p": 7, "Sb 5s": 3, "the rest": 11}, "states_at_the_fermi_level_per_eV_per_atom_of_its_element": {"Rh 4d": 0.51, "B 2p": 0.16, "Sb 5s": 0.097, "Sb 5p": 0.27}}, "structure": {"cell": {"a": 9.494, "c": 2.995}, "sites": [["Mg", "4g", 0.1743, 0.6743, 0], ["Rh", "2c", 0, 0.5, 0.5], ["Rh", "8j", 0.0734, 0.2211, 0.5], ["B", "4g", 0.3779, 0.8779, 0], ["Sb", "2a", 0, 0, 0]], "relaxed_in": "r²SCAN", "starting_structure": "a calculated one from the Alexandria database"}, "ground_state": {"method": "r²SCAN", "program": "our DFT code", "energy_above_hull_meV_per_atom": 0, "magnetic_order": "none"}, "notes_on_the_results": {"notes": ["Within 1.5 eV of the Fermi level the density of states, per eV and atom and averaged over about 0.1 eV, is highest (1.01) at the lower end of that range. Within 1.5 eV of the Fermi level it is lowest (0.21) at −0.45 eV."]}, "run_times": {"this_property": ["Our DFT code, r²SCAN single point with density of states (20 atoms, 192 k-points, 1,078-point k-mesh for the density of states): 41 s on 16 vCPUs (AMD EPYC)."]}}